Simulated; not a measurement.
{"title": "Bi in place of Si, by its depth in Br-covered Si(001)-2×1", "sort": "surface segregation", "process": "epitaxy on Si from the vapour, or its doping, pretreatment or contamination", "equation": "Bi (deep) + Si (shallow) → Bi (shallow) + Si (deep)", "surface": "Br-covered Si(001)-2×1: rows of dimers, eight to a cell. Each dangling bond bears Br.", "series": [{"series": "surface segregation, as the dopant changes (crystal: Si; face: (001)-2×1; cover: Br)", "what_changes": "the dopant", "here": "Bi"}, {"series": "surface segregation, as the cover changes (dopant: Bi; crystal: Si; face: (001)-2×1)", "what_changes": "the cover", "here": "Br"}], "method": {"slab": "The slab has 14 atomic layers, and was built at the bulk's r²SCAN+rVV10 lattice constants. Its lowest two layers are held, as is the underside's ending of H. The top's reconstruction and cover were chosen, and weren't tested against others. The dopant was relaxed from the lattice's sites. No other form, such as an interstitial, was searched for. For this record DFT relaxed all but the 64 held atoms of the slab's 272 (BiSi₂₂₃H₃₂Br₁₆), in a periodic cell of 15.37 by 15.37 Å at 90° (2.36 nm²) that is 32.5 Å high.", "dft": "Plane-wave PAW DFT in our DFT code, with a cutoff of 510 eV (around which the plane waves fade out), the single k-point (0.25, 0.25), Gaussian smearing of 0.02 eV and a dipole correction. Each gas is one molecule in a box, at the same cutoff. Structures were converged on r²SCAN+rVV10's own forces, to 0.03 eV/Å unless a doubt says otherwise, by our optimiser, in which a learned potential only chooses the next point. Each energy is then a single point with a search for lower electronic states, magnetic ones included. The values in HSE06-D3(BJ), rev-vdW-DF2, RPBE and ωB97M-V are such single points on r²SCAN+rVV10's structures, and not those methods' own minima or saddles. RPBE has no dispersion term, so can put a state that dispersion binds, as it does a large adsorbed molecule, far too high. The values on a finer k-mesh are single points on the same structures.", "search": "Each slab was relaxed by DFT from the built lattice, with no search for rebuilt forms, so a lower form may exist.", "warnings": "The optimiser's points go through the program's interface for dynamics, which can warn of a trajectory's energy whenever the search jumps to an unrelated structure. A real change of electronic state at a given structure shows against its single point, and is then listed as a doubt."}, "known_errors": ["This sort of step missed our check against measurements. Against 6 measured segregation enthalpies on Si(001) and Ge(001), r²SCAN+rVV10 was off by 0.29 eV on average (53% of their mean size), and too low in 4. On the same structures the error was 0.30 eV (53%) in HSE06-D3(BJ), 0.26 eV (47%) in rev-vdW-DF2, 0.28 eV (51%) in RPBE. Of 9 differences over 0.3 eV between those cases, r²SCAN+rVV10 had the right sign in 8, and was off by 0.39 eV (72%) on average. The references are all one laboratory's, from growth that may not have reached equilibrium, and no compound was checked.", "On our structures, mostly of non-metals, VASP's single points repeated 133 of r²SCAN+rVV10's barriers to 0.008 eV on average (1% of their mean size), and 159 reaction energies to 0.012 eV (1%). A finer k-mesh moved such values by under 0.01 eV on average (under 1%), and by 0.17 eV at most.", "Segregation energies can depend more on the k-mesh than that average, where the dopant gives a carrier. A dopant can also give its carrier to the surface's own states, and its energy then needn't have levelled off by the deep reference's layer.", "Energies are electronic ones, extrapolated to no smearing, with no zero-point, thermal or entropy terms and no spin–orbit coupling. They hold for this slab and coverage, and the slab's size wasn't varied for this case."], "values": [{"quantity": "segregation energy to the top atomic layer", "definition": "The neutral slab's energy with the Bi atom there, less that with it in the ninth atomic layer, so it's negative where the shallower site is favoured. There is one Bi atom to 236 Å² of the face, so neither state is the dilute bulk's. In a covered site the Bi atom starts bonded to that site's Br.", "eV": {"r²SCAN+rVV10": -0.54, "HSE06-D3(BJ)": -0.41, "rev-vdW-DF2": -0.6, "RPBE": -0.68, "r²SCAN+rVV10 on a finer k-mesh": -0.49}, "agreement": "The slab's 3 methods with dispersion agree on the sign, and span 0.19 eV, or 35% of r²SCAN+rVV10's value. RPBE, without dispersion, has the same sign as r²SCAN+rVV10."}, {"quantity": "segregation energy to the second atomic layer", "definition": "As for the value before, at this site.", "eV": {"r²SCAN+rVV10": -0.26, "HSE06-D3(BJ)": -0.22, "rev-vdW-DF2": -0.25, "RPBE": -0.2, "r²SCAN+rVV10 on a finer k-mesh": -0.24}, "agreement": "The slab's 3 methods with dispersion agree on the sign, and span 0.04 eV, or 15% of r²SCAN+rVV10's value. RPBE, without dispersion, has the same sign as r²SCAN+rVV10."}, {"quantity": "segregation energy to the third atomic layer (between the dimer rows)", "definition": "As for the value before, at this site.", "eV": {"r²SCAN+rVV10": -0.15, "HSE06-D3(BJ)": -0.14, "rev-vdW-DF2": -0.14, "RPBE": -0.14, "r²SCAN+rVV10 on a finer k-mesh": -0.15}, "agreement": "The slab's 3 methods with dispersion agree on the sign, and span 0.01 eV, or 7% of r²SCAN+rVV10's value. RPBE, without dispersion, has the same sign as r²SCAN+rVV10."}, {"quantity": "segregation energy to the third atomic layer (under a dimer row)", "definition": "As for the value before, at this site.", "eV": {"r²SCAN+rVV10": 0.03, "HSE06-D3(BJ)": 0.05, "rev-vdW-DF2": 0.02, "RPBE": 0.06, "r²SCAN+rVV10 on a finer k-mesh": 0.02}, "agreement": "The slab's 3 methods with dispersion agree on the sign, and span 0.03 eV."}, {"quantity": "segregation energy to the fourth atomic layer (between the dimer rows)", "definition": "As for the value before, at this site.", "eV": {"r²SCAN+rVV10": -0.2, "HSE06-D3(BJ)": -0.18, "rev-vdW-DF2": -0.18, "RPBE": -0.18, "r²SCAN+rVV10 on a finer k-mesh": -0.17}, "agreement": "The slab's 3 methods with dispersion agree on the sign, and span 0.02 eV, or 10% of r²SCAN+rVV10's value. RPBE, without dispersion, has the same sign as r²SCAN+rVV10."}, {"quantity": "segregation energy to the fourth atomic layer (under a dimer row)", "definition": "As for the value before, at this site.", "eV": {"r²SCAN+rVV10": 0.12, "HSE06-D3(BJ)": 0.11, "rev-vdW-DF2": 0.11, "RPBE": 0.1, "r²SCAN+rVV10 on a finer k-mesh": 0.13}, "agreement": "The slab's 3 methods with dispersion agree on the sign, and span 0.01 eV, or 8% of r²SCAN+rVV10's value. RPBE, without dispersion, has the same sign as r²SCAN+rVV10."}, {"quantity": "segregation energy to the sixth atomic layer", "definition": "As for the value before, at this site.", "eV": {"r²SCAN+rVV10": 0.01, "HSE06-D3(BJ)": 0.01, "rev-vdW-DF2": 0.0, "RPBE": 0.0, "r²SCAN+rVV10 on a finer k-mesh": -0.02}, "agreement": "The slab's 3 methods with dispersion span 0.01 eV."}, {"quantity": "segregation energy to the top atomic layer, with that site's Br gone to the gas as ½ Br₂", "definition": "The energy of the slab with a bare Bi atom in its top layer and of half a Br₂ molecule, less that of the wholly covered slab with the Bi atom in the ninth atomic layer.", "eV": {"r²SCAN+rVV10": -0.53, "HSE06-D3(BJ)": -0.47, "rev-vdW-DF2": -0.64, "RPBE": -1.02, "r²SCAN+rVV10 on a finer k-mesh": -0.48}, "agreement": "The slab's 3 methods with dispersion agree on the sign, and span 0.17 eV, or 32% of r²SCAN+rVV10's value. RPBE, without dispersion, has the same sign as r²SCAN+rVV10."}], "notes": ["HSE06-D3(BJ)'s values are less sure, since the program warned of the state “Bi in the third atomic layer (between the dimer rows)”, the state “Bi in the third atomic layer (under a dimer row)”, the state “Bi in the fourth atomic layer (between the dimer rows)”, the state “Bi in the fourth atomic layer (under a dimer row)”, the state “Bi in the sixth atomic layer” and the state “Bi in the ninth atomic layer” (gap may close)."], "states": {"about": "All of these are r²SCAN+rVV10's, unless a key names another method. An atom's number is its place in the cell, and a bonded neighbour is any atom within about 1.3 times the sum of the covalent radii, which at a saddle can be a mere contact. Bader's charges are left out where their basins were doubtful, and on a slab with covalent bonds between like atoms, where their signs can mislead. Löwdin's are on another scale, and are too positive by the electrons that their orbitals miss, as their mean shows. Atoms' moments are Hirshfeld's. A slab's gap and edges are those of the whole thin slab at its k-points, surface states and underside included, so they aren't the material's own. Those points omit Γ, so they can overstate even the slab's gap, and serve only to compare states. Where a molecule has no bound empty level, its LUMO is a state of its box. The dipole is the whole cell's, and is positive where its positive end is on top.", "each": [{"state": "Bi in the top atomic layer", "formula": "BiSi₂₂₃H₃₂Br₁₆", "forms_relaxed_by_dft": 1, "bonded_neighbours_Å": {"Bi11": "Si23 2.75, Si27 2.75, Si12 2.77, Br271 2.75"}, "loewdin_charges_e": {"Bi11": 0.45, "mean of all atoms": 0.04}, "moments_muB": {"cell": 1.0, "Br271": 0.31, "Bi11": 0.13, "Si27": 0.12, "Si23": 0.12}, "gap_eV": {"r²SCAN+rVV10": 0.48, "HSE06-D3(BJ)": 0.82}, "band_edges_from_the_vacuum_eV": {"r²SCAN+rVV10": {"highest_filled": -5.75, "lowest_empty": -5.26}, "HSE06-D3(BJ)": {"highest_filled": -5.96, "lowest_empty": -5.14}}, "dipole_e_Å": -1.11, "positions_Å": "Bi11 8.25 7.69 25.06; Si12 10.97 7.69 24.55; Si23 7.77 5.68 23.24; Si27 7.77 9.69 23.24; Br271 8.20 7.69 27.81"}, {"state": "Bi in the second atomic layer", "formula": "BiSi₂₂₃H₃₂Br₁₆", "forms_relaxed_by_dft": 1, "bonded_neighbours_Å": {"Bi23": "Si11 2.68, Si7 2.68, Si39 2.71, Si38 2.71"}, "loewdin_charges_e": {"Bi23": 0.23, "mean of all atoms": 0.04}, "moments_muB": {"cell": 1.0, "Si38": 0.12, "Si7": 0.11}, "gap_eV": {"r²SCAN+rVV10": 0.19, "HSE06-D3(BJ)": 0.33}, "band_edges_from_the_vacuum_eV": {"r²SCAN+rVV10": {"highest_filled": -4.67, "lowest_empty": -4.48}, "HSE06-D3(BJ)": {"highest_filled": -4.7, "lowest_empty": -4.37}}, "dipole_e_Å": -0.77, "positions_Å": "Si7 8.62 3.55 24.75; Si11 8.61 7.98 24.74; Bi23 7.58 5.76 23.64; Si38 5.56 5.77 21.83; Si39 9.61 5.76 21.85"}, {"state": "Bi in the third atomic layer (between the dimer rows)", "formula": "BiSi₂₂₃H₃₂Br₁₆", "forms_relaxed_by_dft": 1, "bonded_neighbours_Å": {"Bi38": "Si22 2.64, Si23 2.64, Si54 2.67, Si58 2.67"}, "loewdin_charges_e": {"Bi38": 0.28, "mean of all atoms": 0.04}, "moments_muB": {"cell": 1.0}, "gap_eV": {"r²SCAN+rVV10": 0.09, "HSE06-D3(BJ)": 0.17}, "band_edges_from_the_vacuum_eV": {"HSE06-D3(BJ)": {"highest_filled": -4.54, "lowest_empty": -4.37}}, "dipole_e_Å": -0.7, "positions_Å": "Si22 3.51 5.77 23.47; Si23 8.02 5.76 23.47; Bi38 5.77 5.77 22.09; Si54 5.77 3.62 20.50; Si58 5.76 7.91 20.50"}, {"state": "Bi in the third atomic layer (under a dimer row)", "formula": "BiSi₂₂₃H₃₂Br₁₆", "forms_relaxed_by_dft": 1, "bonded_neighbours_Å": {"Bi39": "Si55 2.62, Si59 2.62, Si23 2.66, Si24 2.66"}, "loewdin_charges_e": {"Bi39": 0.27, "mean of all atoms": 0.04}, "moments_muB": {"cell": 1.0}, "gap_eV": {"r²SCAN+rVV10": 0.09, "HSE06-D3(BJ)": 0.17}, "band_edges_from_the_vacuum_eV": {"HSE06-D3(BJ)": {"highest_filled": -4.56, "lowest_empty": -4.39}}, "dipole_e_Å": -0.76, "positions_Å": "Si23 7.59 5.77 23.54; Si24 11.63 5.76 23.54; Bi39 9.61 5.77 21.80; Si55 9.61 3.60 20.32; Si59 9.61 7.93 20.32"}, {"state": "Bi in the fourth atomic layer (between the dimer rows)", "formula": "BiSi₂₂₃H₃₂Br₁₆", "forms_relaxed_by_dft": 1, "bonded_neighbours_Å": {"Bi58": "Si75 2.66, Si74 2.66, Si42 2.66, Si38 2.66"}, "loewdin_charges_e": {"Bi58": 0.27, "mean of all atoms": 0.04}, "moments_muB": {"cell": 0.99}, "gap_eV": {"r²SCAN+rVV10": 0.08, "HSE06-D3(BJ)": 0.16}, "band_edges_from_the_vacuum_eV": {"HSE06-D3(BJ)": {"highest_filled": -4.56, "lowest_empty": -4.4}}, "dipole_e_Å": -0.73, "positions_Å": "Si38 5.76 5.54 22.26; Si42 5.77 9.84 22.26; Bi58 5.77 7.69 20.69; Si74 3.67 7.69 19.04; Si75 7.86 7.69 19.04"}, {"state": "Bi in the fourth atomic layer (under a dimer row)", "formula": "BiSi₂₂₃H₃₂Br₁₆", "forms_relaxed_by_dft": 1, "bonded_neighbours_Å": {"Bi59": "Si75 2.62, Si76 2.62, Si43 2.62, Si39 2.62"}, "loewdin_charges_e": {"Bi59": 0.28, "mean of all atoms": 0.04}, "moments_muB": {"cell": 0.98}, "gap_eV": {"r²SCAN+rVV10": 0.07, "HSE06-D3(BJ)": 0.15}, "band_edges_from_the_vacuum_eV": {"HSE06-D3(BJ)": {"highest_filled": -4.58, "lowest_empty": -4.44}}, "dipole_e_Å": -0.76, "positions_Å": "Si39 9.61 5.53 21.97; Si43 9.61 9.84 21.97; Bi59 9.61 7.69 20.48; Si75 7.41 7.69 19.06; Si76 11.81 7.69 19.06"}, {"state": "Bi in the sixth atomic layer", "formula": "BiSi₂₂₃H₃₂Br₁₆", "forms_relaxed_by_dft": 1, "bonded_neighbours_Å": {"Bi87": "Si102 2.62, Si71 2.63, Si75 2.63, Si103 2.64"}, "loewdin_charges_e": {"Bi87": 0.29, "mean of all atoms": 0.04}, "gap_eV": {"r²SCAN+rVV10": 0.03, "HSE06-D3(BJ)": 0.11}, "band_edges_from_the_vacuum_eV": {"HSE06-D3(BJ)": {"highest_filled": -4.52, "lowest_empty": -4.41}}, "dipole_e_Å": -0.8, "positions_Å": "Si71 7.64 3.63 19.38; Si75 7.64 7.90 19.38; Bi87 7.66 5.77 17.86; Si102 5.55 5.77 16.31; Si103 9.83 5.76 16.36"}, {"state": "Bi in the ninth atomic layer", "formula": "BiSi₂₂₃H₃₂Br₁₆", "forms_relaxed_by_dft": 1, "bonded_neighbours_Å": {"Bi139": "Si122 2.62, Si151 2.62, Si155 2.62, Si123 2.63"}, "loewdin_charges_e": {"Bi139": 0.28, "mean of all atoms": 0.04}, "moments_muB": {"cell": 0.86}, "gap_eV": {"r²SCAN+rVV10": 0.04, "HSE06-D3(BJ)": 0.12}, "band_edges_from_the_vacuum_eV": {"HSE06-D3(BJ)": {"highest_filled": -4.61, "lowest_empty": -4.49}}, "dipole_e_Å": -0.97, "positions_Å": "Si122 5.54 7.69 15.29; Si123 9.84 7.68 15.34; Bi139 7.70 7.69 13.80; Si151 7.70 5.55 12.27; Si155 7.69 9.82 12.27"}, {"state": "Bi in the top atomic layer, without that site's Br", "formula": "BiSi₂₂₃H₃₂Br₁₅", "forms_relaxed_by_dft": 1, "bonded_neighbours_Å": {"Bi11": "Si27 2.70, Si23 2.70, Si12 2.76"}, "loewdin_charges_e": {"Bi11": 0.24, "mean of all atoms": 0.04}, "gap_eV": {"r²SCAN+rVV10": 1.31, "HSE06-D3(BJ)": 1.73}, "band_edges_from_the_vacuum_eV": {"r²SCAN+rVV10": {"highest_filled": -5.77, "lowest_empty": -4.46}, "HSE06-D3(BJ)": {"highest_filled": -6.06, "lowest_empty": -4.33}}, "dipole_e_Å": -0.8, "positions_Å": "Bi11 8.19 7.69 25.10; Si12 10.89 7.69 24.53; Si23 7.79 5.76 23.26; Si27 7.79 9.61 23.26"}, {"state": "Br₂ in the gas", "formula": "Br₂", "bonded_neighbours_Å": {"Br1": "Br2 2.29"}, "loewdin_charges_e": {"Br1": 0.03, "mean of all atoms": 0.03}, "homo_lumo_gap_eV": {"r²SCAN+rVV10": 2.65, "HSE06-D3(BJ)": 3.71}}]}, "run_times": ["a run of our DFT code that needed more memory, 8 runs (272 atoms): 575 to 1,496 s each on 16 vCPUs (AMD EPYC, Intel Xeon).", "r²SCAN+rVV10 relaxation in our DFT code, with the learned potential PET-MAD choosing the steps, 8 runs (272 atoms): 389 to 1,904 s each on 32 vCPUs (AMD EPYC, Intel Xeon).", "r²SCAN+rVV10 single point in our DFT code, with a search for lower electronic states, 9 runs (271 to 272 atoms): 367 to 815 s each on 16 vCPUs (AMD EPYC, Intel Xeon, Intel Xeon 6975P-C).", "r²SCAN+rVV10 relaxation in our DFT code, with the learned potential PET-MAD choosing the steps (271 atoms): 436 s on 16 vCPUs (Intel Xeon).", "r²SCAN+rVV10 relaxation of a molecule in our DFT code, with the learned potential PET-MAD choosing the steps (2 atoms): 43 s on 8 vCPUs (Intel Xeon).", "r²SCAN+rVV10 single point of a molecule in our DFT code, with a search for lower electronic states, 2 runs (2 atoms): 15 to 18 s each on 8 vCPUs (AMD EPYC).", "rev-vdW-DF2 single point in our DFT code, with a search for lower electronic states, 9 runs (271 to 272 atoms): 137 to 1,731 s each on 16 vCPUs (AMD EPYC, Intel Xeon).", "RPBE single point in our DFT code, with a search for lower electronic states, 9 runs (271 to 272 atoms): 199 to 1,599 s each on 16 vCPUs (AMD EPYC, Intel Xeon).", "HSE06-D3(BJ) single point in our DFT code, with a search for lower electronic states, 9 runs (271 to 272 atoms): 40 to 61 s each on one H100.", "r²SCAN+rVV10 single point in our DFT code, with a search for lower electronic states, 5 runs (272 atoms): 862 to 1,084 s each on 60 vCPUs (AMD EPYC, Intel Xeon).", "a run of our DFT code that needed more memory, 4 runs (271 to 272 atoms): 725 to 1,280 s each on 60 vCPUs (AMD EPYC).", "r²SCAN+rVV10 single point in our DFT code, with a search for lower electronic states, 4 runs (271 to 272 atoms): 607 to 1,541 s each on 32 vCPUs (AMD EPYC).", "ωB97M-V single point in our DFT code, with a search for lower electronic states (271 atoms): 165 s on one H100.", "rev-vdW-DF2 single point of a molecule in our DFT code, with a search for lower electronic states (2 atoms): 70 s on 8 vCPUs (Intel Xeon).", "RPBE single point of a molecule in our DFT code, with a search for lower electronic states (2 atoms): 7 s on 8 vCPUs (AMD EPYC).", "HSE06-D3(BJ) single point of a molecule in our DFT code, with a search for lower electronic states (2 atoms): 77 s on 8 vCPUs (Intel Xeon).", "ωB97M-V single point of a molecule in our DFT code, with a search for lower electronic states (2 atoms): 26 s on 8 vCPUs (AMD EPYC)."]}